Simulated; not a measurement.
{"formula": "Ba5Mg", "space_group": "Cmmm", "property": "orbital make-up of the electronic states", "method": {"name": "r²SCAN, with Löwdin's projections of the states", "program": "our DFT code", "known_error": "In our tests on 61 crystals, our DFT code and VASP agreed within 0.05 eV on a centre and 1 point on a share nine times in ten, but another choice of orbitals often changes a share by 10 to 60% of itself, and typically moves a centre by 0.1 eV, or by 0.3 for an early metal's d and 0.7 for a metal's p."}, "notes": ["Our DFT code projects the states on free atoms' orbitals, made orthogonal by Löwdin's method, and our own script averages over energy, so counts and shares are approximate."], "caution": "Some of these results are doubtful; see the notes after them.", "values": {"filled_shells": null, "shares_at_the_fermi_level_percent": null}, "structure": {"cell": {"a": 4.977, "b": 20.17, "c": 6.713}, "sites": [["Ba", "2a", 0, 0, 0], ["Ba", "4i", 0, 0.3333, 0], ["Ba", "4j", 0, 0.1481, 0.5], ["Mg", "2c", 0.5, 0, 0.5]], "relaxed_in": "r²SCAN", "starting_structure": "a calculated one from the Alexandria database"}, "ground_state": {"method": "r²SCAN", "program": "our DFT code", "energy_above_hull_meV_per_atom": 42, "magnetic_order": "antiferromagnetic"}, "notes_on_the_results": {"notes": ["A run for this analysis departs from the ground state's: a moment differs by 0.53 μB. So one of the two isn't converged, or they are in different states. For that reason its figures, which follow, don't count as the crystal's values. Filled states per atom, of the shells that this analysis covers, with their centre, and in brackets their mean energies around the 10% and the 90% mark: Ba 5p, 6.0 electrons at −14.66 eV (−14.93 to −14.46). Energies are from the Fermi level, and states are counted down to −17 eV. A shell may have gaps between its marks, and a little weight in a distant band can pull either one far out.", "A run for this analysis departs from the ground state's: a moment differs by 0.53 μB. So one of the two isn't converged, or they are in different states. For that reason its figures, which follow, don't count as the crystal's values. States at the Fermi level, per eV and per atom of each element: Ba 5d 0.816. So the states there are 81% Ba 5d and 19% in other orbitals. The d shell of Ba is wide enough to take in part of its neighbours' states, so its share can be too high. All the states, of both spins, per eV and atom: 0.842 at the Fermi level. Below it they average 0.888 over 0.3 eV and 0.989 over 1.5 eV, and above it 0.979 and 1.816. Within 1.5 eV of the Fermi level, and averaged over about 0.1 eV, that density is highest (2.68) at +1.05 eV, and stays above half of that from +0.28 to +1.48 eV. It is lowest (0.48) at the lower end of that range.", "The remaining notes are on the crystal's structure and ground state.", "Another structure of this formula, one from Alexandria in space group P4/mmm, lies 34 meV per atom below the crystal.", "DFT often gives a metal weak moments that the real one lacks, so this one's may not be real."]}, "run_times": {"this_property": ["Our DFT code, r²SCAN single point with density of states, 6 runs (12 atoms, 520-point k-mesh for the density of states, spin-polarised): from 5.4 min to 12 min (both of those: 264 k-points) on 16 vCPUs (Intel Xeon), summing to 50 min.", "Of these, the runs added for the analysis of the shells (methods run: r²SCAN) used 6.9 vCPU-hours.", "Of these, the runs added for the analysis of the Fermi level (methods run: r²SCAN) used 6.3 vCPU-hours.", "A calculation may also rest on runs that weren't added for it."]}}